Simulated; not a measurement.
{"formula": "Ag7PbP3S12", "space_group": "P2_1/c", "property": "the gap and the moments in a hybrid functional", "method": {"name": "a hybrid functional, starting from the crystal as relaxed in r²SCAN", "program": "dft", "settings": {"hybrid": "r2SCANh"}, "run_in": "r²SCANh", "as_run": ["The DFT code calculated the crystal as relaxed in r²SCAN, with no atom moved, in r²SCANh, which has 10% exact exchange at every range, with the rest of exchange and correlation from r²SCAN."], "in_general": "Bands and any moments are made self-consistent in the hybrid from the ground state's magnetic order, with atoms held and without spin–orbit coupling. The less a crystal screens, the more exact exchange it needs. In our tests against 125 nonmagnetic solids' measured gaps, HSE06 was mostly nearer where PBE0 gave under 5 eV, which averaged 0.5 too wide. PBE0 was nearer above. Beyond 6.5 eV both fell short. The DFT code gives the levels and the moments, and our own scripts find the band edges among them.", "caveats": ["Spin–orbit coupling, which is left out, may narrow this gap. In our tests on 186 insulators with lead, pooled over methods from PBE and r²SCAN to hybrids and G₀W₀, it took 0.3 eV off the gap in the median, and up to 1.4."]}, "notes": ["The DFT code calculated the crystal as relaxed in r²SCAN, with no atom moved, in r²SCANh, which has 10% exact exchange at every range, with the rest of exchange and correlation from r²SCAN."], "values": {"band_gap_by_r²SCANh_in_eV": 2.63}, "structure": {"cell": {"a": 10.866, "b": 9.927, "c": 21.347, "beta": 118.97}, "sites": [["Ag", "4e", 0.0213, 0.1072, 0.4258], ["Ag", "4e", 0.0361, 0.6094, 0.5681], ["Ag", "4e", 0.3239, 0.1137, 0.2434], ["Ag", "4e", 0.3332, 0.7075, 0.0838], ["Ag", "4e", 0.356, 0.6378, 0.916], ["Ag", "4e", 0.3821, 0.5143, 0.5302], ["Ag", "4e", 0.3841, 0.1026, 0.7549], ["Pb", "4e", 0.0722, 0.5371, 0.2865], ["P", "4e", 0.0282, 0.7447, 0.4172], ["P", "4e", 0.3135, 0.7476, 0.7311], ["P", "4e", 0.3342, 0.2489, 0.4052], ["S", "4e", 0.0852, 0.2468, 0.6923], ["S", "4e", 0.1083, 0.2467, 0.0433], ["S", "4e", 0.1207, 0.2358, 0.3521], ["S", "4e", 0.1408, 0.5637, 0.4355], ["S", "4e", 0.1756, 0.6041, 0.9597], ["S", "4e", 0.1995, 0.7117, 0.7831], ["S", "4e", 0.241, 0.5824, 0.1673], ["S", "4e", 0.2848, 0.5898, 0.6609], ["S", "4e", 0.3802, 0.0683, 0.871], ["S", "4e", 0.4095, 0.2449, 0.0131], ["S", "4e", 0.4271, 0.0943, 0.3783], ["S", "4e", 0.48, 0.2404, 0.1949]], "relaxed_in": "r²SCAN", "starting_structure": "a measured one from the Crystallography Open Database"}, "notes_on_the_results": {"notes": ["Band gap (r²SCANh): 2.63 eV, direct, at the zone-boundary point k = (0.5, 0, 0). The valence bands are as high at Γ, to within 0.01 eV. Spin–orbit coupling, which is left out, may narrow this gap. In our tests on 186 insulators with lead, pooled over methods from PBE and r²SCAN to hybrids and G₀W₀, it took 0.3 eV off the gap in the median, and up to 1.4. r²SCAN's own gap is 2.03 eV, and direct. Here k is in the reciprocal axes of the conventional cell."]}, "run_times": {"this_calculation": ["r²SCANh single point with band energies (92 atoms, 4 k-points, bands at 2 k-points): 3.3 min on 32 vCPUs (AMD EPYC)."]}}